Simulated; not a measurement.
{"formula": "KBaUO4", "space_group": "I4mm", "property": "effective masses", "method": {"name": "r²SCAN+U without spin–orbit coupling or phonons, as the bare bands' conductivity masses, averaged over each edge's carriers at 300 K", "program": "The DFT code and BoltzTraP2 26.3.1"}, "notes": ["A carrier's mass is the harmonic mean over directions.", "The distance to the next band is the least at one k-point, among the states within 0.1 eV of the edge.", "The moments are held in their order, which a real crystal may have lost at 300 K. Another order, even of nearly the same energy, can halve or double a heavy mass.", "Values are capped at 50 mₑ. A heavier mass is only rough, and the interpolation's noise can make it far too light.", "These masses can depend strongly on the U, and with the same U two codes differed by a quarter in one of our tests. Real carriers in such a crystal may hop as small polarons, which are left out.", "In reality an actinide's 5f bands are much changed by spin–orbit coupling and by correlation, which are left out, so the figures for any edge that is made of them are only a rough guide.", "The remaining notes are on the crystal's structure and ground state.", "The ground state's moments on uranium are the spins alone, without the orbital moments that spin–orbit coupling brings. The real moments on uranium, and their order, may be quite different, or they may vanish.", "In our tests on UO₂, CeO₂ and CeF₃, the gap in r²SCAN+U was about 1 to 3 eV too narrow (against the measured gaps in Chen and Kaltsoyannis, J. Phys. Chem. C 126, 11426, 2022; Lukens et al., Chemical Science, 2023; and Itoh et al., Journal of Luminescence, 2009).", "With spin–orbit coupling a gap in r²SCAN+U is usually too narrow, so it needn't be nearer the real one than the gap without.", "r²SCAN+U can choose the wrong magnetic order, or give one to a crystal that really has none."], "caution": "Some of these results are doubtful; see the notes after them.", "structure": {"cell": {"a": 4.391, "c": 13.302}, "sites": [["K", "2a", 0, 0, 0], ["Ba", "2a", 0, 0, 0.2983], ["U", "2a", 0, 0, 0.645], ["O", "2a", 0, 0, 0.4913], ["O", "2a", 0, 0, 0.801], ["O", "4b", 0, 0.5, 0.1559]], "relaxed_in": "r²SCAN+U (U = 1 eV on uranium)", "starting_structure": "a calculated one from the Alexandria database"}, "values": {"electron_mass_mₑ": 2.9, "electron_masses_by_direction_mₑ": {"in the ab plane": 2.0, "along c": 41}, "electron_density_of_states_mass_mₑ": 5.4, "effective_density_of_conduction_states_at_300_K_per_cm3": 3.2e+20, "distance_to_the_next_conduction_band_of_its_spin_eV": 0.0, "hole_mass_mₑ": "over 50", "hole_masses_by_direction_mₑ": {"in the ab plane": "over 50", "along c": "over 50"}, "hole_density_of_states_mass_mₑ": 33, "effective_density_of_valence_states_at_300_K_per_cm3": 4.7e+21, "distance_to_the_next_valence_band_of_its_spin_eV": 1.19}, "ground_state": {"method": "r²SCAN+U", "program": "dft", "energy_above_hull_meV_per_atom": 0, "magnetic_order": "antiferromagnetic"}, "notes_on_the_results": {"notes": ["Holes: 190 mₑ in the ab plane and 34000 along c, with a harmonic mean of 280. Their density-of-states mass, with all bands and valleys, is 32.8 mₑ. At the edge's own wavevector, the next band of its spin lies 1.40 eV lower. Among the states within 0.1 eV of the edge, that vertical distance falls to about 1.19 eV.", "The magnetic cell is twice as large as the crystal's primitive cell. That folds the bands, so the next band can be the same one, brought from another wavevector."], "on_the_method": {"known_error": "We have no test on magnets or on bands as narrow as its holes', whose masses depend strongly on the functional and the U, and whose real carriers often hop as small polarons."}}, "run_times": {"this_property": ["r²SCAN+U single point with band energies, 5 runs (14 atoms, 144 k-points, spin-polarised): from 33 s (bands at 42 k-points) to 2.8 min (bands at 320 k-points) on 16 vCPUs (Intel Xeon), summing to 8.3 min.", "BoltzTraP2, band interpolation and Boltzmann transport (14 atoms, 8 bands, 410 irreducible k-points): 6 s on 4 vCPUs (AMD EPYC).", "Together these used 2.2 vCPU-hours."]}}